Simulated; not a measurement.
{"formula": "Hf2Pd2Cu2InGa", "space_group": "P-4m2", "property": "electric field gradients and quadrupole couplings", "method": {"name": "r²SCAN", "program": "our DFT code", "known_error": "In our tests on 74 crystals, 83 quadrupole couplings of various elements lay typically 10% from the measured ones, and within 25% four times in five, though small ones can be far off."}, "notes": ["The gradients are for atoms at rest. Vzz is the tensor's principal value of largest size. A coupling is the size of eQVzz/h, for the isotope's tabulated quadrupole moment Q (Stone, IAEA, INDC(NDS)-0833, 2021). A site's number counts its element's sites in the structure's order.", "Spin–orbit coupling is left out, which can move the gradients at and beside Hf and In. In our tests it moved some heavy elements' by next to nothing, and Bi's in Bi₂Se₃ by over half.", "The gradient at Pd is what is left of large parts that cancel. In our repeats of gradients over 0.3 × 10²¹ V/m² that passed our other checks, our DFT code's and VASP's sizes differed by over a quarter at 3 of 36 sites of Pd and 12 of 55 of Pt."], "caution": "Some of these results are doubtful; see the notes after them.", "structure": {"cell": {"a": 4.482, "c": 6.42}, "sites": [["Hf", "1a", 0, 0, 0], ["Hf", "1c", 0.5, 0.5, 0.5], ["Pd", "2g", 0, 0.5, 0.263], ["Cu", "2g", 0, 0.5, 0.7371], ["In", "1b", 0.5, 0.5, 0], ["Ga", "1d", 0, 0, 0.5]], "relaxed_in": "r²SCAN", "starting_structure": "a calculated one from the Open Quantum Materials Database"}, "values": {"sites": {"Hf1": {"Vzz_1e21_V_per_m2": -0.05, "asymmetry": 0.0, "isotope": "177Hf", "quadrupole_coupling_size_MHz": 4.15, "highest_NQR_line_MHz": 0.889}, "Hf2": {"Vzz_1e21_V_per_m2": 2.28, "asymmetry": 0.0, "isotope": "177Hf", "quadrupole_coupling_size_MHz": 186, "highest_NQR_line_MHz": 39.8}, "Pd": {"Vzz_1e21_V_per_m2": 1.7, "asymmetry": 0.71, "isotope": "105Pd", "quadrupole_coupling_size_MHz": 27.1, "highest_NQR_line_MHz": 7.52}, "Cu": {"Vzz_1e21_V_per_m2": 0.54, "asymmetry": 0.76, "Vzz_axis": "at right angles to c", "isotope": "63Cu", "quadrupole_coupling_size_MHz": 2.86, "highest_NQR_line_MHz": 1.56}, "In": {"Vzz_1e21_V_per_m2": 0.48, "asymmetry": 0.0, "isotope": "115In", "quadrupole_coupling_size_MHz": 8.9, "highest_NQR_line_MHz": 1.48}, "Ga": {"Vzz_1e21_V_per_m2": 0.79, "asymmetry": 0.0, "isotope": "69Ga", "quadrupole_coupling_size_MHz": 3.28, "highest_NQR_line_MHz": 1.64}}}, "ground_state": {"method": "r²SCAN", "program": "our DFT code", "energy_above_hull_meV_per_atom": 56, "magnetic_order": "none"}, "notes_on_the_results": {"notes": ["By Löwdin's projections, Cu's d orbitals hold 9.70 electrons, and dxy + dx²−y² − (dxz + dyz)/2 − dz² is 0.00, with z along the axis of Vzz. These counts move charge from anions to cations, so they compare only between sites with like neighbours, and to about 0.03 electron. A positive imbalance makes Vzz more positive, but uneven p orbitals, which aren't counted, often outweigh it.", "At Hf1, Hf2, Pd, In and Ga, a coarser mesh of k-points may change the gradient by up to a quarter, or by 0.04 × 10²¹ V/m² where it is small."]}, "run_times": {"this_property": ["Our DFT code, r²SCAN single point with electric field gradients (8 atoms, 2,916 k-points): 32 s on 16 vCPUs (AMD EPYC).", "Our DFT code, r²SCAN single point with electric field gradients (8 atoms, 1,372 k-points): 63 s on 4 vCPUs (AMD EPYC).", "Our DFT code, r²SCAN single point (8 atoms, 640 k-points): 42 s on 4 vCPUs (AMD EPYC).", "Together these used 16 vCPU-minutes."]}}